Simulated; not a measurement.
{"formula": "EuYb2SbBr3", "space_group": "P4/mmm", "property": "band gap", "method": {"name": "HSE06, without phonons or spin–orbit coupling", "program": "our DFT code", "known_error": "In our tests on three rock-salt chalcogenides of divalent europium, HSE06's gap was 1 to 1.5 eV narrower than the measured one, and we have no test on its other compounds."}, "notes": ["With divalent europium this gap depends on the code: VASP's is usually about 0.3 eV narrower than our DFT code's.", "HSE06 with spin–orbit coupling isn't set up here for magnets.", "Spin–orbit coupling, which is left out, may change this gap.", "The remaining notes are on the crystal's structure and ground state.", "r²SCAN can make the volume of a compound of divalent Eu 5% too small. r²SCAN binds trivalent Yb too weakly, by about 0.6 eV for each Yb atom beyond its usual error, and divalent YbCl₂ by 0.4, in our tests against measurement."], "caution": "The crystal's structure or ground state is in some doubt; see the notes after the results.", "values": {"band_gap_eV": 1.03, "gap_type": "direct", "valence_top_at": "Γ", "conduction_bottom_at": "Γ", "least_direct_gap_eV": 1.03, "band_gap_with_spin_orbit_eV": null}, "structure": {"cell": {"a": 6.049, "c": 6.157}, "sites": [["Eu", "1a", 0, 0, 0], ["Yb", "2e", 0, 0.5, 0.5], ["Sb", "1b", 0, 0, 0.5], ["Br", "1d", 0.5, 0.5, 0.5], ["Br", "2f", 0, 0.5, 0]], "relaxed_in": "r²SCAN+rVV10", "starting_structure": "a calculated one from the Open Quantum Materials Database"}, "ground_state": {"method": "r²SCAN+rVV10", "program": "our DFT code", "energy_above_hull_meV_per_atom": 57, "band_gap_eV": 0.0, "band_gap_with_spin_orbit_eV": 0.0, "magnetic_order": "ferromagnetic", "kind_of_order_is_decided_in_this_method": false}, "notes_on_the_results": {"notes": ["Both edges belong to the majority spin.", "The structure was relaxed as a metal's, since r²SCAN+rVV10 leaves it no gap.", "The remaining notes are on the crystal's structure and ground state.", "The magnetic order is undecided, since the lowest states are too close to rank with confidence.", "r²SCAN puts europium's and ytterbium's filled 4f states too high, which often closes a gap, and then makes its magnetic order unreliable. In that functional the crystal's electrons nearly fill whole bands, so the real one may well be a semiconductor.", "Spin–orbit coupling takes the ground state's density of states at the Fermi level from 0.09 to 5.02 per eV per atom. So large a change may come from a sharp peak, and is then unreliable.", "r²SCAN+rVV10 can choose the wrong magnetic order in a metal."]}, "run_times": {"this_property": ["Our DFT code, HSE06 single point with band energies (7 atoms, 5×5×5 k-mesh, bands at 10 k-points, spin-polarised): 10 min on 16 vCPUs (Intel Xeon)."]}}